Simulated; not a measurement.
{"material": "β-Al₁.₅Ga₀.₅O₃/β-Al₀.₇₅Ga₁.₂₅O₃ on β-Al₀.₅Ga₁.₅O₃(−201)", "family": "junctions of β-Ga₂O₃'s alloys", "design": {"substrate": "beta-Al0.5Ga1.5O3", "face": "-201", "first": "beta-Al1.5Ga0.5O3", "second": "beta-Al0.75Ga1.25O3"}, "junction": "β-Al₁.₅Ga₀.₅O₃/β-Al₀.₇₅Ga₁.₂₅O₃ on β-Al₀.₅Ga₁.₅O₃(−201)", "structure": "β-gallia", "substrate": "β-Al₀.₅Ga₁.₅O₃", "face": "(−201)", "method": {"program": "dft", "version": "0.2.0 for most permittivities and relaxations of superlattices", "settings": "PAW at 520 eV. Each layer is relaxed in r²SCAN as a strained bulk crystal. Its band edges are those of a dielectric-dependent hybrid, which is PBE0 with its share of exact exchange set once to the inverse of the layer's electronic permittivity in r²SCAN. r²SCAN adds the shifts from a finer k-mesh and from spin–orbit coupling. The potentials at the atoms of an r²SCAN superlattice line up the two layers, whose middles are held while the interfaces relax, and the barriers are the mean of its two interfaces'."}, "check_against_measurements": {"summary": "The barrier for electrons was compared with 10 measured junctions of β-(Al,Ga)₂O₃ on β-Ga₂O₃ (Bhuiyan et al., 2020, 2021 and 2023; Wakabayashi et al., 2018), each a valence offset from photoemission plus measured gaps, with up to 52% Al, which was rounded to eighths. Its mean error was 0.07 eV in a value and 0.12 eV in a change between two junctions, but nine of the ten come from one laboratory and are uncertain by 0.15 to 0.2 eV, and four are on (100), which isn't offered here since its calculated value depends by up to 0.2 eV on where the alloy's cell is cut. The barrier for holes, on which the type of alignment rests, failed its check, and the face's effect, alloys with In or more Al, other substrates and the gaps are unchecked.", "properties": {"barrier for electrons": {"bar": "met", "least_change_taken_as_resolved": "0.2 eV"}}, "failed": {"barrier for holes": "an error in a change of 0.133 eV, against a bar of 0.06 and 0.125 for predicting no change"}}, "warnings": "An alloy is one small ordered cell, the interfaces are undoped, and the atoms don't vibrate. Whether a layer could be grown, or would relax its strain, separate or take another structure, is untested.", "definitions": "The barrier for electrons is the second layer's conduction edge less the first's, and that for holes is the first's valence edge less the second's. Of the four methods, the last is the result, and the only one that the check against measurements speaks of. The substrate only sets the lattice in the plane. Strain is positive under tension, against a lattice that in an alloy is interpolated linearly between calculated ones.", "barriers_from_the_first_layer_into_the_second_eV": {"r²SCAN": {"electrons": -0.596, "holes": -0.05}, "HSE06": {"electrons": -0.548, "holes": -0.083}, "dielectric-dependent hybrid": {"electrons": -0.643, "holes": -0.262}, "that hybrid with spin–orbit coupling": {"electrons": -0.643, "holes": -0.262}}, "calculated_alignment": "straddling (type I)", "layers": [{"material": "β-Al₁.₅Ga₀.₅O₃", "is_an_ordered_model_of_an_alloy": true, "strains_along_the_cell_vectors_in_the_plane_percent": [1.91, 2.21], "principal_strains_in_the_plane_percent": [1.91, 2.21], "strain_along_the_growth_percent": -1.3, "mean_bonds_A": {"Al–O": 1.952, "Al–O in tetrahedra": 1.783, "Ga–O in tetrahedra": 1.849}, "electronic_permittivity_r2scan": 3.18, "share_of_exact_exchange": 0.314, "orbitals_of_the_edges_r2scan": {"valence": {"O 2p": 0.976, "Al 3p": 0.011}, "conduction": {"O 2s": 0.3, "O 2p": 0.08, "Al 3s": 0.277, "Al 3p": 0.014, "Ga 4s": 0.328}}, "gap_eV": {"r²SCAN": 4.261, "HSE06": 5.378, "dielectric-dependent hybrid": 6.791, "that hybrid with spin–orbit coupling": 6.791}, "structure_before_relaxing_A": {"symbols": ["O", "O", "O", "O", "O", "O", "O", "O", "O", "O", "O", "O", "Al", "Al", "Al", "Al", "Al", "Ga", "Al", "Ga"], "cell": [[14.598322, 0.0, 0.0], [0.0, 3.007, 0.0], [3.303268, 0.0, 4.519707]], "positions": [[3.242319, 0.0, 0.980777], [10.54148, 1.5035, 0.980777], [12.916318, 0.0, 0.994336], [5.617157, 1.5035, 0.994336], [8.116134, 0.0, 1.197722], [15.415295, 1.5035, 1.197722], [9.785456, 0.0, 3.321985], [2.486295, 1.5035, 3.321985], [4.985272, 0.0, 3.525372], [12.284433, 1.5035, 3.525372], [14.659271, 0.0, 3.538931], [7.36011, 1.5035, 3.538931], [4.983249, 0.0, 0.027118], [12.28241, 1.5035, 0.027118], [12.918341, 0.0, 4.492589], [5.61918, 1.5035, 4.492589], [14.556231, 0.0, 1.740087], [7.25707, 1.5035, 1.740087], [3.345359, 0.0, 2.77962], [10.64452, 1.5035, 2.77962]]}, "structure_after_relaxing_A": {"symbols": ["O", "O", "O", "O", "O", "O", "O", "O", "O", "O", "O", "O", "Al", "Al", "Al", "Al", "Al", "Ga", "Al", "Ga"], "cell": [[14.598322, 0.0, 0.0], [0.0, 3.007, 0.0], [3.406111, 0.0, 4.515587]], "positions": [[3.259738, -0.0, 1.01648], [10.627415, 1.5035, 0.944037], [13.019596, 0.0, 0.917111], [5.612834, 1.5035, 0.965994], [8.207339, 0.0, 1.146687], [15.421788, 1.5035, 1.209119], [9.797094, -0.0, 3.3689], [2.582644, 1.5035, 3.306468], [4.984837, -0.0, 3.598476], [12.391599, 1.5035, 3.549593], [14.744694, 0.0, 3.499107], [7.377017, 1.5035, 3.57155], [4.926134, -0.0, 0.033638], [12.319213, 1.5035, -0.013476], [13.078299, 0.0, 4.48195], [5.685219, 1.5035, 4.529064], [14.609784, 0.0, 1.700887], [7.295832, 1.5035, 1.701969], [3.394649, 0.0, 2.8147], [10.7086, 1.5035, 2.813618]]}}, {"material": "β-Al₀.₇₅Ga₁.₂₅O₃", "is_an_ordered_model_of_an_alloy": true, "strains_along_the_cell_vectors_in_the_plane_percent": [0.47, 0.53], "principal_strains_in_the_plane_percent": [0.47, 0.53], "strain_along_the_growth_percent": -0.44, "mean_bonds_A": {"Al–O": 1.941, "Ga–O": 1.993, "Ga–O in tetrahedra": 1.846}, "electronic_permittivity_r2scan": 3.46, "share_of_exact_exchange": 0.289, "orbitals_of_the_edges_r2scan": {"valence": {"O 2p": 0.985, "Ga 4p": 0.006}, "conduction": {"O 2s": 0.308, "O 2p": 0.051, "Al 3s": 0.133, "Ga 4s": 0.497, "Ga 4p": 0.009}}, "gap_eV": {"r²SCAN": 3.615, "HSE06": 4.747, "dielectric-dependent hybrid": 5.886, "that hybrid with spin–orbit coupling": 5.886}, "structure_before_relaxing_A": {"symbols": ["O", "O", "O", "O", "O", "O", "O", "O", "O", "O", "O", "O", "Al", "Al", "Al", "Ga", "Ga", "Ga", "Ga", "Ga"], "cell": [[14.598322, 0.0, 0.0], [0.0, 3.007, 0.0], [3.375157, 0.0, 4.619087]], "positions": [[3.257919, 0.0, 1.002342], [10.55708, 1.5035, 1.002342], [12.932133, 0.0, 1.016199], [5.632972, 1.5035, 1.016199], [8.135184, 0.0, 1.224058], [15.434345, 1.5035, 1.224058], [9.838295, 0.0, 3.395029], [2.539134, 1.5035, 3.395029], [5.041345, 0.0, 3.602888], [12.340506, 1.5035, 3.602888], [14.71556, 0.0, 3.616746], [7.416399, 1.5035, 3.616746], [4.98368, 0.0, 0.027715], [12.282841, 1.5035, 0.027715], [12.989798, 0.0, 4.591373], [5.690637, 1.5035, 4.591373], [14.583908, 0.0, 1.778349], [7.284747, 1.5035, 1.778349], [3.38957, 0.0, 2.840739], [10.688731, 1.5035, 2.840739]]}, "structure_after_relaxing_A": {"symbols": ["O", "O", "O", "O", "O", "O", "O", "O", "O", "O", "O", "O", "Al", "Al", "Al", "Ga", "Ga", "Ga", "Ga", "Ga"], "cell": [[14.598322, 0.0, 0.0], [0.0, 3.007, 0.0], [3.415058, 0.0, 4.612644]], "positions": [[3.328462, 0.0, 0.993233], [10.578702, 1.5035, 0.981047], [12.897345, 0.0, 0.970243], [5.665154, 1.5035, 0.954887], [8.207606, 0.0, 1.177965], [15.430975, 1.5035, 1.220233], [9.850158, 0.0, 3.424183], [2.494561, 1.5035, 3.435437], [5.063284, 0.0, 3.584843], [12.397115, 1.5035, 3.642014], [14.714795, 0.0, 3.648268], [7.4949, 1.5035, 3.616938], [5.005719, 0.0, 0.009208], [12.242023, 1.5035, 0.017393], [13.047131, 0.0, 4.607022], [5.741667, 1.5035, 4.597], [14.538787, 0.0, 1.785856], [7.316976, 1.5035, 1.753295], [3.381031, 0.0, 2.857391], [10.737408, 1.5035, 2.849987]]}}], "superlattice": {"thicknesses_A": {"β-Al₀.₇₅Ga₁.₂₅O₃": 13.8, "β-Al₁.₅Ga₀.₅O₃": 13.5}, "atoms_held": [1, 4, 7, 10, 13, 16, 19, 22, 25, 28, 31, 34, 37, 40, 43, 46, 49, 52, 55, 58, 61, 64, 67, 70, 73, 76, 79, 82, 85, 88, 91, 94, 97, 100, 103, 106, 109, 112, 115, 118], "structure_before_relaxing_A": {"symbols": ["O", "O", "O", "O", "O", "O", "O", "O", "O", "O", "O", "O", "O", "O", "O", "O", "O", "O", "O", "O", "O", "O", "O", "O", "O", "O", "O", "O", "O", "O", "O", "O", "O", "O", "O", "O", "Al", "Al", "Al", "Al", "Al", "Al", "Al", "Al", "Al", "Ga", "Ga", "Ga", "Ga", "Ga", "Ga", "Ga", "Ga", "Ga", "Ga", "Ga", "Ga", "Ga", "Ga", "Ga", "O", "O", "O", "O", "O", "O", "O", "O", "O", "O", "O", "O", "O", "O", "O", "O", "O", "O", "O", "O", "O", "O", "O", "O", "O", "O", "O", "O", "O", "O", "O", "O", "O", "O", "O", "O", "Al", "Al", "Al", "Al", "Al", "Al", "Al", "Al", "Al", "Al", "Al", "Al", "Al", "Al", "Al", "Ga", "Ga", "Ga", "Al", "Al", "Al", "Ga", "Ga", "Ga"], "cell": [[14.598322, 0.0, 0.0], [0.0, 3.007, 0.0], [5.865185, 0.0, 27.384693]], "positions": [[3.328462, 0.0, 0.993233], [6.74352, 0.0, 5.605877], [10.158578, 0.0, 10.218521], [10.578702, 1.5035, 0.981047], [13.99376, 1.5035, 5.593691], [2.810496, 1.5035, 10.206335], [12.897345, 0.0, 0.970243], [1.714081, 0.0, 5.582887], [5.129139, 0.0, 10.195531], [5.665154, 1.5035, 0.954887], [9.080212, 1.5035, 5.567531], [12.49527, 1.5035, 10.180175], [8.207606, 0.0, 1.177965], [11.622664, 0.0, 5.790609], [15.037722, 0.0, 10.403253], [0.832653, 1.5035, 1.220233], [4.247711, 1.5035, 5.832877], [7.662769, 1.5035, 10.445521], [9.850158, 0.0, 3.424183], [13.265216, 0.0, 8.036827], [16.680274, 0.0, 12.649471], [2.494561, 1.5035, 3.435437], [5.909619, 1.5035, 8.048081], [9.324677, 1.5035, 12.660725], [5.063284, 0.0, 3.584843], [8.478342, 0.0, 8.197487], [11.8934, 0.0, 12.810131], [12.397115, 1.5035, 3.642014], [15.812173, 1.5035, 8.254658], [4.628909, 1.5035, 12.867302], [14.714795, 0.0, 3.648268], [3.531531, 0.0, 8.260912], [6.946589, 0.0, 12.873556], [7.4949, 1.5035, 3.616938], [10.909958, 1.5035, 8.229582], [14.325016, 1.5035, 12.842226], [5.005719, 0.0, 0.009208], [8.420777, 0.0, 4.621852], [11.835835, 0.0, 9.234496], [12.242023, 1.5035, 0.017393], [1.058759, 1.5035, 4.630037], [4.473817, 1.5035, 9.242681], [13.047131, 0.0, 4.607022], [16.462189, 0.0, 9.219666], [5.278925, 0.0, 13.83231], [5.741667, 1.5035, 4.597], [9.156725, 1.5035, 9.209644], [12.571783, 1.5035, 13.822288], [14.538787, 0.0, 1.785856], [3.355523, 0.0, 6.3985], [6.770581, 0.0, 11.011144], [7.316976, 1.5035, 1.753295], [10.732034, 1.5035, 6.365939], [14.147092, 1.5035, 10.978583], [3.381031, 0.0, 2.857391], [6.796089, 0.0, 7.470035], [10.211147, 0.0, 12.082679], [10.737408, 1.5035, 2.849987], [14.152466, 1.5035, 7.462631], [2.969202, 1.5035, 12.075275], [13.504912, 0.0, 14.854412], [16.911023, 0.0, 19.369999], [5.718812, 0.0, 23.885586], [6.274267, 1.5035, 14.781969], [9.680378, 1.5035, 19.297556], [13.086489, 1.5035, 23.813143], [8.666448, 0.0, 14.755043], [12.072559, 0.0, 19.27063], [15.47867, 0.0, 23.786217], [15.858008, 1.5035, 14.803926], [4.665797, 1.5035, 19.319513], [8.071908, 1.5035, 23.8351], [3.854191, 0.0, 14.984619], [7.260302, 0.0, 19.500206], [10.666413, 0.0, 24.015793], [11.06864, 1.5035, 15.047051], [14.474751, 1.5035, 19.562638], [17.880862, 1.5035, 24.078225], [5.443946, 0.0, 17.206832], [8.850057, 0.0, 21.722419], [12.256168, 0.0, 26.238006], [12.827818, 1.5035, 17.1444], [16.233929, 1.5035, 21.659987], [19.64004, 1.5035, 26.175574], [15.230011, 0.0, 17.436408], [18.636122, 0.0, 21.951995], [7.443911, 0.0, 26.467582], [8.038451, 1.5035, 17.387525], [11.444562, 1.5035, 21.903112], [14.850673, 1.5035, 26.418699], [10.391546, 0.0, 17.337039], [13.797657, 0.0, 21.852626], [17.203768, 0.0, 26.368213], [17.622191, 1.5035, 17.409482], [6.42998, 1.5035, 21.925069], [9.836091, 1.5035, 26.440656], [15.171308, 0.0, 13.87157], [3.979097, 0.0, 18.387157], [7.385208, 0.0, 22.902744], [7.966065, 1.5035, 13.824456], [11.372176, 1.5035, 18.340043], [14.778287, 1.5035, 22.85563], [8.725151, 0.0, 18.319882], [12.131262, 0.0, 22.835469], [15.537373, 0.0, 27.351056], [15.930393, 1.5035, 18.366996], [19.336504, 1.5035, 22.882583], [2.279108, 1.5035, 0.013477], [10.256636, 0.0, 15.538819], [13.662747, 0.0, 20.054406], [17.068858, 0.0, 24.569993], [17.541006, 1.5035, 15.539901], [6.348795, 1.5035, 20.055488], [9.754906, 1.5035, 24.571075], [13.639823, 0.0, 16.652632], [17.045934, 0.0, 21.168219], [5.853723, 0.0, 25.683806], [6.355452, 1.5035, 16.65155], [9.761563, 1.5035, 21.167137], [13.167674, 1.5035, 25.682724]]}, "structure_after_relaxing_A": {"symbols": ["O", "O", "O", "O", "O", "O", "O", "O", "O", "O", "O", "O", "O", "O", "O", "O", "O", "O", "O", "O", "O", "O", "O", "O", "O", "O", "O", "O", "O", "O", "O", "O", "O", "O", "O", "O", "Al", "Al", "Al", "Al", "Al", "Al", "Al", "Al", "Al", "Ga", "Ga", "Ga", "Ga", "Ga", "Ga", "Ga", "Ga", "Ga", "Ga", "Ga", "Ga", "Ga", "Ga", "Ga", "O", "O", "O", "O", "O", "O", "O", "O", "O", "O", "O", "O", "O", "O", "O", "O", "O", "O", "O", "O", "O", "O", "O", "O", "O", "O", "O", "O", "O", "O", "O", "O", "O", "O", "O", "O", "Al", "Al", "Al", "Al", "Al", "Al", "Al", "Al", "Al", "Al", "Al", "Al", "Al", "Al", "Al", "Ga", "Ga", "Ga", "Al", "Al", "Al", "Ga", "Ga", "Ga"], "cell": [[14.598322, 0.0, 0.0], [0.0, 3.007, 0.0], [5.865185, 0.0, 27.384693]], "positions": [[3.262579, -0.0, 0.985153], [6.74352, 0.0, 5.605877], [10.162325, 0.0, 10.211288], [10.610799, 1.5035, 0.96545], [13.99376, 1.5035, 5.593691], [2.808313, 1.5035, 10.204376], [12.942907, 0.0, 0.940406], [1.714081, 0.0, 5.582887], [5.128747, -0.0, 10.195927], [5.632045, 1.5035, 0.980702], [9.080212, 1.5035, 5.567531], [12.490645, 1.5035, 10.181068], [8.20679, 0.0, 1.173952], [11.622664, 0.0, 5.790609], [15.035534, -0.0, 10.405917], [0.889747, 1.5035, 1.219966], [4.247711, 1.5035, 5.832877], [7.660527, 1.5035, 10.434652], [9.850824, 0.0, 3.414367], [13.265216, 0.0, 8.036827], [16.675791, -0.0, 12.647235], [2.49768, 1.5035, 3.446617], [5.909619, 1.5035, 8.048081], [9.327325, 1.5035, 12.628555], [5.056228, 0.0, 3.580224], [8.478342, 0.0, 8.197487], [11.888063, -0.0, 12.833426], [12.396836, 1.5035, 3.639279], [15.812173, 1.5035, 8.254658], [4.633043, 1.5035, 12.852355], [14.716635, 0.0, 3.640959], [3.531531, 0.0, 8.260912], [6.960031, 0.0, 12.865901], [7.493307, 1.5035, 3.614901], [10.909958, 1.5035, 8.229582], [14.309286, 1.5035, 12.842883], [4.949643, -0.0, 0.048276], [8.420777, 0.0, 4.621852], [11.833561, 0.0, 9.229274], [12.286475, 1.5035, -0.012214], [1.058759, 1.5035, 4.630037], [4.475154, 1.5035, 9.241335], [13.047435, 0.0, 4.601672], [16.462189, 0.0, 9.219666], [5.294684, 0.0, 13.80693], [5.736749, 1.5035, 4.592752], [9.156725, 1.5035, 9.209644], [12.558674, 1.5035, 13.850311], [14.582687, 0.0, 1.772465], [3.355523, 0.0, 6.3985], [6.774486, 0.0, 11.005784], [7.308376, 1.5035, 1.750997], [10.732034, 1.5035, 6.365939], [14.141393, 1.5035, 10.976859], [3.370545, 0.0, 2.85008], [6.796089, 0.0, 7.470035], [10.219325, 0.0, 12.071516], [10.741061, 1.5035, 2.841554], [14.152466, 1.5035, 7.462631], [2.967156, 1.5035, 12.069969], [13.572597, 0.0, 14.860886], [16.911023, 0.0, 19.369999], [5.716082, -0.0, 23.893739], [6.24244, 1.5035, 14.797719], [9.680378, 1.5035, 19.297556], [13.088657, 1.5035, 23.815125], [8.619803, -0.0, 14.783669], [12.072559, 0.0, 19.27063], [15.478125, -0.0, 23.786375], [15.892043, 1.5035, 14.776683], [4.665797, 1.5035, 19.319513], [8.077244, 1.5035, 23.834128], [3.856382, -0.0, 14.988635], [7.260302, 0.0, 19.500206], [10.66963, 0.0, 24.012283], [11.009091, 1.5035, 15.047604], [14.474751, 1.5035, 19.562638], [17.881087, 1.5035, 24.085958], [5.442336, -0.0, 17.216456], [8.850057, 0.0, 21.722419], [12.261396, 0.0, 26.239609], [12.825583, 1.5035, 17.13319], [16.233929, 1.5035, 21.659987], [19.635565, 1.5035, 26.204829], [15.235773, -0.0, 17.441621], [18.636122, 0.0, 21.951995], [7.450678, 0.0, 26.449327], [8.037937, 1.5035, 17.391112], [11.444562, 1.5035, 21.903112], [14.847135, 1.5035, 26.434014], [10.388921, -0.0, 17.344126], [13.797657, 0.0, 21.852626], [17.191107, -0.0, 26.375245], [17.623462, 1.5035, 17.411189], [6.42998, 1.5035, 21.925069], [9.852431, 1.5035, 26.438377], [15.228826, 0.0, 13.830469], [3.979097, 0.0, 18.387157], [7.387879, -0.0, 22.90836], [7.921543, 1.5035, 13.853221], [11.372176, 1.5035, 18.340043], [14.776562, 1.5035, 22.857161], [8.724079, -0.0, 18.325883], [12.131262, 0.0, 22.835469], [15.521822, -0.0, 27.377668], [15.935353, 1.5035, 18.371295], [19.336504, 1.5035, 22.882583], [2.294383, 1.5035, -0.010651], [10.211325, -0.0, 15.551956], [13.662747, 0.0, 20.054406], [17.064494, -0.0, 24.575225], [17.550747, 1.5035, 15.541918], [6.348795, 1.5035, 20.055488], [9.761734, 1.5035, 24.57192], [13.650651, -0.0, 16.658447], [17.045934, 0.0, 21.168219], [5.84817, -0.0, 25.695715], [6.351556, 1.5035, 16.660726], [9.761563, 1.5035, 21.167137], [13.17072, 1.5035, 25.68788]]}}, "run_times": ["r²SCAN relaxation of a strained layer in the DFT code, 2 runs (20 atoms): 23 to 38 s each on 16 vCPUs (AMD EPYC).", "r²SCAN bands and permittivity of a strained layer in the DFT code, 2 runs (20 atoms): 30 to 43 s each on 16 vCPUs (AMD EPYC).", "r²SCAN, HSE06, dielectric-dependent hybrid and spin–orbit levels of a strained layer in the DFT code, 2 runs (20 atoms): 27 to 51 s each on 16 vCPUs (AMD EPYC).", "r²SCAN relaxation of the superlattice (120 atoms): 83 s on 16 vCPUs (AMD EPYC)."]}